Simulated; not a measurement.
{"formula": "ScP2O7", "space_group": "P2_1", "property": "orbital make-up of the electronic states", "method": {"name": "r²SCAN, with Löwdin's projections of the states", "program": "our DFT code", "known_error": "In our tests on 61 crystals, our DFT code and VASP agreed within 0.05 eV on a centre and 1 point on a share nine times in ten, but another choice of orbitals often changes a share by 10 to 60% of itself, and typically moves a centre by 0.1 eV, or by 0.3 for an early metal's d and 0.7 for a metal's p."}, "notes": ["Our DFT code projects the states on free atoms' orbitals, made orthogonal by Löwdin's method, and our own script averages over energy, so counts and shares are approximate.", "A shell's centre is the mean energy of the middle 80% of its filled states, over all its element's atoms, and its marks are the means around their 10% and 90% points. Its count includes its share of the bonds, so a formally empty shell has one too.", "What a shell has below the lowest energy that is counted, as in the 2s bands of N, O and F, is left out, so its count can be short.", "Energies are from the valence-band top, and states are counted down to −12 eV. A shell may have gaps between its marks, so its centre is a mean and needn't be a level. Weight in a distant band can pull a mark far out, and the centre too.", "The shares of the highest filled and the lowest empty state are means over any states that are degenerate with them. Those within 0.3 eV can differ, since a flatter band nearby can outweigh that state.", "The rest of the states lies in shells that aren't named, such as most elements' outer s, or in no orbital, as between the atoms. Most metals' empty p shells aren't projected on, so their neighbours' counts and shares take in part of that weight.", "The d shell of Sc is wide enough to take in part of the neighbours' states, so its weight in the filled states can be too high.", "The remaining notes are on the crystal's structure and ground state.", "By the formula's charges, its anions' p bands have holes, which r²SCAN tends to spread too far. A real crystal would probably trap those, on single anions or between two, and so have a wider gap.", "r²SCAN can choose the wrong magnetic order, or give one to a crystal that really has none."], "caution": "The crystal's structure or ground state is in some doubt; see the notes after the results.", "structure": {"cell": {"a": 5.149, "b": 8.455, "c": 7.113, "beta": 105.36}, "sites": [["Sc", "2a", 0.2061, 0, 0.231], ["P", "2a", 0.262, 0.2606, 0.6169], ["P", "2a", 0.3838, 0.6838, 0.0068], ["O", "2a", -0.0317, 0.8274, 0.3111], ["O", "2a", 0.1631, 0.1606, 0.438], ["O", "2a", 0.1534, 0.5658, 0.9671], ["O", "2a", 0.281, 0.8503, 0.0133], ["O", "2a", 0.4294, 0.1419, 0.7808], ["O", "2a", 0.4492, 0.3935, 0.5932], ["O", "2a", 0.4498, 0.1624, 0.1375]], "relaxed_in": "r²SCAN", "starting_structure": "a calculated one from the Materials Project"}, "values": {"filled_shells": {"Sc 3d": {"electrons_per_atom": 1.1, "centre_eV": -3.48, "lower_mark_eV": -6.4, "upper_mark_eV": -1.0}, "P 3p": {"electrons_per_atom": 1.0, "centre_eV": -5.07, "lower_mark_eV": -8.3, "upper_mark_eV": -2.2}, "O 2p": {"electrons_per_atom": 4.9, "centre_eV": -2.76, "lower_mark_eV": -6.2, "upper_mark_eV": -0.7}}, "shares_within_0.3_eV_of_the_valence_band_top_percent": {"O 2p": 97, "Sc 3d": 2, "the rest": 1}, "shares_within_0.3_eV_of_the_conduction_band_bottom_percent": {"O 2p": 98, "Sc 3d": 1, "the rest": 1}, "shares_of_the_highest_filled_state_percent": {"O 2p": 99, "the rest": 1}, "shares_of_the_lowest_empty_state_percent": {"O 2p": 98, "Sc 3d": 1, "the rest": 1}, "other_spins_edge_below_the_valence_band_top_eV": 0.44, "other_spins_edge_above_the_conduction_band_bottom_eV": 5.49, "top_and_bottom_have_opposite_spins": false}, "ground_state": {"method": "r²SCAN", "program": "our DFT code", "energy_above_hull_meV_per_atom": 125, "magnetic_order": "ferromagnetic", "kind_of_order_is_decided_in_this_method": false}, "notes_on_the_results": {"notes": ["The remaining notes are on the crystal's structure and ground state.", "The crystal's relaxation moved far from the starting structure.", "The magnetic order is undecided, since the lowest states are too close to rank with confidence."]}, "run_times": {"this_property": ["Our DFT code, r²SCAN single point with density of states (20 atoms, 120 k-points, 616-point k-mesh for the density of states, spin-polarised): 2.2 min on 16 vCPUs (AMD EPYC)."]}}